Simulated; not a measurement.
{"series": "Exchange of acac in M(acac)(cod) with H2, in the gas", "what_changes": "the central atom, M", "about": "These values are gathered from the members' own records, and the series may have further members that aren't given here. A pair of members is compared in the methods that have both. The methods disagree on it if two put it in opposite orders, each by more than any stated margin, and it's otherwise too close to tell if one is within that margin. Signs are counted likewise. A percentage is null where the mean size is within the margin. Agreement between methods doesn't show that they're right.", "quantities": [{"quantity": "the reaction's enthalpy at 298 K, in kJ/mol", "methods_and_checks": ["Single points, in Gaussian bases, on PBE0-D3(BJ) structures, with shared vibrational and spin–orbit terms. CCSD(T) is in a triple-zeta basis, with MP2's correction to quadruple zeta. A member may never have been made. The check that follows covers only the members that are marked as within it. On 30 measured exchange enthalpies (nearly all the mean, per ligand, of replacing all of a centre's halides, methyls or hydrides with HF or water), ωB97M-V is off by a mean of 5 kJ/mol (11%), and passes the marks that were set beforehand."], "members": [{"member": "Co(acac)(cod)", "note": "The methods disagree on the spin of Co(acac)(cod): the singlet is lower in r²SCAN-D4 and ωB97M(2). Every value is for the triplet. The methods disagree on the spin of CoH(cod): the broken-symmetry singlet (a mixture of spins, with ⟨S²⟩ = 0.72 in ωB97M-V) is lower in ωB97M(2). Every value is for the triplet.", "ωB97M-V": 179.7, "PBE0-D3(BJ)": 172.4, "r²SCAN-D4": 193.9, "ωB97M(2)": 194.8}, {"member": "Rh(acac)(cod)", "ωB97M-V": 176.0, "PBE0-D3(BJ)": 165.3, "r²SCAN-D4": 183.6, "ωB97M(2)": 193.6, "CCSD(T)": 188.0}, {"member": "Ir(acac)(cod)", "ωB97M-V": 192.4, "PBE0-D3(BJ)": 179.4, "r²SCAN-D4": 194.2, "ωB97M(2)": 207.4, "CCSD(T)": 198.2}], "agreement": {"margin": 4.0, "all methods": {"on_each_member's_sign": {"agree": 3, "disagree": 0}, "on_each_pair's_order": {"agree": 1, "disagree": 0, "too_close_to_tell": 2}}, "PBE0-D3(BJ) against ωB97M-V": {"on_each_member's_sign": {"agree": 3, "disagree": 0}, "on_each_pair's_order": {"agree": 2, "disagree": 0, "too_close_to_tell": 1}, "mean_difference": -10.3, "mean_absolute_difference_as_percent_of_the_mean_size": 5.7, "mean_absolute_difference_in_changes_between_members_as_percent_of_their_mean_size": 34.8}, "r²SCAN-D4 against ωB97M-V": {"on_each_member's_sign": {"agree": 3, "disagree": 0}, "on_each_pair's_order": {"agree": 1, "disagree": 0, "too_close_to_tell": 2}, "mean_difference": 7.87, "mean_absolute_difference_as_percent_of_the_mean_size": 4.3, "mean_absolute_difference_in_changes_between_members_as_percent_of_their_mean_size": 75.6}, "ωB97M(2) against ωB97M-V": {"on_each_member's_sign": {"agree": 3, "disagree": 0}, "on_each_pair's_order": {"agree": 2, "disagree": 0, "too_close_to_tell": 1}, "mean_difference": 15.9, "mean_absolute_difference_as_percent_of_the_mean_size": 8.7, "mean_absolute_difference_in_changes_between_members_as_percent_of_their_mean_size": 15.9}, "CCSD(T) against ωB97M-V": {"on_each_member's_sign": {"agree": 2, "disagree": 0}, "on_each_pair's_order": {"agree": 1, "disagree": 0}, "mean_difference": 8.9, "mean_absolute_difference_as_percent_of_the_mean_size": 4.8, "mean_absolute_difference_in_changes_between_members_as_percent_of_their_mean_size": 37.8}}}, {"quantity": "the saddle point's enthalpy over the separate reactants at 298 K, in kJ/mol", "methods_and_checks": ["Single points, in Gaussian bases, on PBE0-D3(BJ) structures, with shared vibrational and spin–orbit terms. CCSD(T) is in a triple-zeta basis, with MP2's correction to quadruple zeta. A member may never have been made. The check that follows covers only the members that are marked as within it. A check on 9 measured activation energies (of β-hydride elimination from alkyls of B, Al and Ga, and of the decay of SiH4, Si2H6 and GeH4) missed its marks, as only 5 gave a saddle in PBE0. With ωB97M-V added for such saddles, 9 of the same cases give one, and ωB97M-V is off by a mean of 10 kJ/mol (6.3%), and most on Si2H6, whose saddle lies under its products. Its changes between like molecules are 83% off, and too few are clear for a verdict. Any complex of the two reactants isn't calculated here. Where a Lewis acid meets a base such as NH3 or H2O, the barrier from their complex can be higher by 100 kJ/mol or more."], "members": [{"member": "Co(acac)(cod)", "note": "In enthalpy the saddle lies below the separate products, so parting those takes more than this barrier. Oxidative addition followed by reductive elimination, a common path on a centre with d electrons to spare, wasn't searched. The methods disagree on the spin of Co(acac)(cod): the singlet is lower in r²SCAN-D4 and ωB97M(2). Every value is for the triplet. Its own record has more doubts.", "ωB97M-V": 112.5, "PBE0-D3(BJ)": 95.6, "r²SCAN-D4": 97.6, "ωB97M(2)": 107.7}, {"member": "Rh(acac)(cod)", "note": "In enthalpy the saddle lies below the separate products, so parting those takes more than this barrier. Oxidative addition followed by reductive elimination, a common path on a centre with d electrons to spare, wasn't searched.", "ωB97M-V": 115.8, "PBE0-D3(BJ)": 100.5, "r²SCAN-D4": 106.9, "ωB97M(2)": 121.4, "CCSD(T)": 121.2}, {"member": "Ir(acac)(cod)", "note": "PBE0-D3(BJ) gave no saddle here that could be followed down to both sides, so for this barrier the structures and vibrations of the saddle and the reactants are ωB97M-V's. In enthalpy the saddle lies below the separate products, so parting those takes more than this barrier. Oxidative addition followed by reductive elimination, a common path on a centre with d electrons to spare, wasn't searched.", "ωB97M-V": 116.8, "PBE0-D3(BJ)": 100.3, "r²SCAN-D4": 105.9, "ωB97M(2)": 121.3, "CCSD(T)": 122.3}], "agreement": {"margin": 4.0, "all methods": {"on_each_member's_sign": {"agree": 3, "disagree": 0}, "on_each_pair's_order": {"agree": 1, "disagree": 0, "too_close_to_tell": 2}}, "PBE0-D3(BJ) against ωB97M-V": {"on_each_member's_sign": {"agree": 3, "disagree": 0}, "on_each_pair's_order": {"agree": 1, "disagree": 0, "too_close_to_tell": 2}, "mean_difference": -16.2, "mean_absolute_difference_as_percent_of_the_mean_size": 14.1, "mean_absolute_difference_in_changes_between_members_as_percent_of_their_mean_size": null}, "r²SCAN-D4 against ωB97M-V": {"on_each_member's_sign": {"agree": 3, "disagree": 0}, "on_each_pair's_order": {"agree": 1, "disagree": 0, "too_close_to_tell": 2}, "mean_difference": -11.6, "mean_absolute_difference_as_percent_of_the_mean_size": 10.1, "mean_absolute_difference_in_changes_between_members_as_percent_of_their_mean_size": null}, "ωB97M(2) against ωB97M-V": {"on_each_member's_sign": {"agree": 3, "disagree": 0}, "on_each_pair's_order": {"agree": 1, "disagree": 0, "too_close_to_tell": 2}, "mean_difference": 1.77, "mean_absolute_difference_as_percent_of_the_mean_size": 4.3, "mean_absolute_difference_in_changes_between_members_as_percent_of_their_mean_size": null}, "CCSD(T) against ωB97M-V": {"on_each_member's_sign": {"agree": 2, "disagree": 0}, "on_each_pair's_order": {"agree": 0, "disagree": 0, "too_close_to_tell": 1}, "mean_difference": 5.45, "mean_absolute_difference_as_percent_of_the_mean_size": 4.7, "mean_absolute_difference_in_changes_between_members_as_percent_of_their_mean_size": null}}}]}